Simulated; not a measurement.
{"material": "amorphous Al₆₅La₃₅ oxide", "family": "amorphous high-κ oxides", "design": {"base": "Al", "second": "La", "second_percent": 35, "third": null, "third_percent": 0, "fourth": null, "fourth_percent": 0, "nitrogen": 0}, "nominal_atomic_percent": {"Al": 26.0, "La": 14.0, "O": 60.0}, "method": "One cell of this glass, which learned potentials quenched from the melt and DFT then relaxed. One cell's values scatter about the glass's. Springs kept the hot anions from pairing. So fast a quench leaves more disorder than a real glass has, and the composition may really crystallise or unmix. VASP then calculated the cells in r²SCAN+rVV10 at one k-point, without spin. A cell counts as relaxed if no force is over 0.15 eV/Å. A learned potential proposes how the ions follow a strain or a field, and directions in which it slides are pinned. That can leave one cell's modulus a fifth too high. The moduli are Voigt's averages, an upper bound. Neighbours are counted within 1.32 times the cation's usual distance to its three nearest anions, and their means are over the cations. The mean bond length averages each kind of bond's median. The formation energy is from the elements' crystals and molecules, whose runs had their own cutoff and k-meshes, with no correction. The electrons' responses are plain r²SCAN's. The spectrum is of independent electrons on a finer mesh, with the empty bands raised by HSE06's shift. Tauc's line is fitted where α is 30,000 to 200,000 per cm, and no gap is given where it ends well below the cells' lowest transitions. The index is at 633 nm, from ε∞ in a finite field, with that spectrum's dispersion.", "check_against_measurements": {"summary": "Against measurements on dense films and bulk glasses of oxides and oxynitrides, this method's mean error, and its root-mean-square error in a change, were: density 1% low and 5% (45 cases); Young's modulus 18% low and 21% (29 cases); index 1% high and 3% (34 cases); dielectric constant κ 3% low and 37% (76 cases); Tauc gap 13% low and 23% (31 cases, and 1 with no value). Over amorphous materials of all sorts, they were 1% high and 2% for 50 bond lengths, and 1% high and 13% for 53 coordination numbers. No formation energy or thermal conductivity was compared.", "properties": {"density": {"bar": "met", "least_change_taken_as_resolved": "12%"}, "Young's modulus": {"bar": "missed, with an error in a change of 21% (23% among films), against a bar of 11% and 64% for predicting no change", "least_change_taken_as_resolved": "26%"}, "refractive index": {"bar": "missed, with an error in a change of 4.1% among films, against a bar of 3.5% and 19% for predicting no change", "least_change_taken_as_resolved": "7%"}, "dielectric constant κ": {"bar": "missed, with an error in a change of 37% (45% among films), against a bar of 15% and 90% for predicting no change", "least_change_taken_as_resolved": "57%"}, "Tauc gap": {"bar": "missed, with an error in a change of 23%, against a bar of 9% and 39% for predicting no change", "least_change_taken_as_resolved": "26%"}, "mean bond length": {"bar": "missed, with an error in a change of 2.7% among films, against a bar of 2% and 22% for predicting no change", "least_change_taken_as_resolved": "4%"}, "mean coordination number": {"bar": "missed, with an error in a change of 13% (15% among films), against a bar of 10% and 69% for predicting no change", "least_change_taken_as_resolved": "17%"}}}, "atoms_in_the_cell": {"Al": 26, "La": 14, "O": 60}, "density_g_per_cm3": 4.6, "youngs_modulus_gpa": 107.243, "mean_coordination": 5.35, "mean_bond_length_angstrom": 2.138, "formation_energy_ev_per_atom": -3.425, "bulk_modulus_gpa": 87.613, "shear_modulus_gpa": 41.375, "failures": [], "structure_from_the_learned_potential": {"cubic_cell_side_angstrom": 10.903, "positions_angstrom": {"Al": [[0.159, 0.658, 10.015], [7.972, 0.561, 9.686], [5.545, 0.992, 8.058], [4.386, 10.441, 10.429], [0.479, 8.513, 10.759], [10.633, 7.8, 5.318], [5.632, 2.071, 0.258], [3.739, 1.951, 6.117], [6.356, 3.962, 9.309], [4.946, 4.972, 6.754], [6.237, 6.085, 3.131], [2.796, 8.053, 9.856], [8.036, 8.429, 4.337], [4.931, 6.745, 8.943], [0.956, 7.304, 7.545], [6.766, 9.066, 8.709], [8.432, 2.182, 2.872], [0.838, 1.42, 7.047], [7.556, 4.445, 1.103], [4.47, 7.594, 1.183], [5.537, 10.37, 5.176], [0.122, 2.186, 4.504], [5.554, 2.88, 3.513], [0.943, 2.83, 1.621], [5.312, 7.43, 5.809], [0.476, 4.299, 6.631]], "La": [[2.926, 3.272, 9.175], [2.904, 9.948, 7.473], [8.024, 2.721, 6.255], [8.089, 7.578, 0.468], [3.17, 0.95, 2.484], [3.028, 4.637, 4.153], [9.997, 3.791, 10.121], [2.761, 8.39, 4.089], [9.282, 10.06, 7.056], [9.872, 5.21, 3.664], [1.674, 5.862, 1.062], [8.172, 6.216, 7.176], [10.46, 9.999, 2.568], [6.638, 10.499, 2.27]], "O": [[5.402, 10.261, 8.891], [7.769, 5.364, 2.604], [3.705, 3.671, 6.644], [3.962, 6.818, 10.557], [10.146, 7.645, 7.125], [4.939, 4.918, 8.719], [7.417, 0.841, 7.964], [1.365, 4.69, 10.077], [4.119, 6.161, 5.511], [4.816, 9.354, 0.86], [3.678, 1.309, 7.945], [7.067, 2.221, 4.034], [0.964, 3.674, 5.016], [6.437, 7.31, 4.438], [0.818, 2.997, 7.811], [5.438, 1.94, 2.036], [6.822, 0.756, 0.079], [2.521, 3.515, 1.997], [3.498, 6.849, 2.513], [7.159, 9.959, 4.734], [0.668, 0.22, 8.323], [7.913, 4.066, 8.545], [4.605, 9.026, 5.887], [4.657, 10.461, 3.661], [3.563, 7.701, 8.272], [9.786, 9.306, 4.861], [8.964, 6.97, 4.932], [8.283, 8.676, 2.583], [2.917, 9.832, 9.758], [1.814, 10.017, 3.026], [7.467, 8.687, 7.153], [10.373, 1.287, 5.934], [0.91, 1.976, 0.047], [9.658, 4.545, 6.331], [2.153, 1.09, 5.91], [10.848, 10.137, 0.087], [6.037, 7.007, 1.647], [4.051, 1.185, 0.049], [5.798, 6.605, 7.257], [1.386, 8.452, 6.193], [1.317, 5.692, 7.134], [9.492, 1.408, 9.692], [6.48, 4.315, 6.171], [6.378, 7.591, 9.56], [1.074, 7.97, 9.16], [5.305, 4.608, 3.346], [6.136, 3.862, 0.189], [2.03, 8.143, 0.588], [9.491, 2.92, 4.05], [10.397, 7.405, 0.735], [5.632, 2.368, 9.204], [0.707, 1.634, 2.935], [10.849, 4.275, 1.613], [8.407, 5.393, 10.809], [0.677, 6.939, 4.04], [8.447, 2.995, 1.345], [8.764, 0.533, 2.514], [8.187, 9.69, 9.583], [4.046, 2.402, 4.348], [5.317, 0.883, 6.227]]}}, "structure_relaxed_by_dft": {"cubic_cell_side_angstrom": 10.919, "positions_angstrom": {"Al": [[0.17, 0.673, 10.032], [7.997, 0.562, 9.696], [5.558, 0.995, 8.069], [4.402, 10.447, 10.444], [0.482, 8.546, 10.784], [10.653, 7.789, 5.336], [5.642, 2.069, 0.254], [3.746, 1.953, 6.126], [6.362, 3.968, 9.322], [4.957, 4.989, 6.758], [6.245, 6.089, 3.142], [2.791, 8.055, 9.868], [8.045, 8.443, 4.338], [4.928, 6.755, 8.955], [0.978, 7.309, 7.565], [6.778, 9.075, 8.723], [8.446, 2.19, 2.875], [0.837, 1.412, 7.055], [7.562, 4.458, 1.098], [4.476, 7.6, 1.182], [5.55, 10.394, 5.188], [0.121, 2.185, 4.505], [5.56, 2.874, 3.514], [0.944, 2.849, 1.624], [5.328, 7.458, 5.823], [0.483, 4.3, 6.638]], "La": [[2.932, 3.289, 9.162], [2.912, 9.967, 7.487], [8.028, 2.725, 6.261], [8.086, 7.585, 0.479], [3.167, 0.948, 2.492], [3.039, 4.646, 4.168], [10.008, 3.786, 10.136], [2.764, 8.396, 4.105], [9.288, 10.057, 7.038], [9.885, 5.217, 3.662], [1.652, 5.887, 1.064], [8.168, 6.199, 7.168], [10.469, 10.004, 2.562], [6.648, 10.528, 2.276]], "O": [[5.42, 10.278, 8.901], [7.783, 5.382, 2.602], [3.729, 3.68, 6.644], [3.968, 6.829, 10.569], [10.168, 7.628, 7.141], [4.944, 4.925, 8.729], [7.439, 0.847, 7.965], [1.367, 4.7, 10.098], [4.136, 6.184, 5.51], [4.837, 9.355, 0.856], [3.69, 1.315, 7.955], [7.078, 2.221, 4.037], [0.963, 3.673, 5.021], [6.45, 7.321, 4.45], [0.824, 2.994, 7.814], [5.45, 1.94, 2.034], [6.837, 0.755, 0.068], [2.508, 3.554, 2.027], [3.499, 6.861, 2.518], [7.176, 9.973, 4.754], [0.666, 0.221, 8.341], [7.925, 4.07, 8.559], [4.61, 9.05, 5.895], [4.674, 10.493, 3.667], [3.539, 7.69, 8.276], [9.807, 9.296, 4.855], [8.975, 6.979, 4.931], [8.263, 8.698, 2.579], [2.938, 9.831, 9.764], [1.807, 10.027, 3.053], [7.464, 8.693, 7.158], [10.387, 1.285, 5.938], [0.921, 1.998, 0.045], [9.675, 4.536, 6.353], [2.161, 1.087, 5.925], [10.894, 10.179, 0.102], [6.039, 7.004, 1.653], [4.064, 1.174, 0.057], [5.788, 6.624, 7.275], [1.382, 8.465, 6.211], [1.326, 5.693, 7.138], [9.515, 1.419, 9.715], [6.505, 4.349, 6.181], [6.381, 7.602, 9.572], [1.06, 7.97, 9.188], [5.328, 4.604, 3.363], [6.145, 3.864, 0.188], [2.036, 8.156, 0.587], [9.506, 2.922, 4.055], [10.399, 7.481, 0.79], [5.642, 2.371, 9.216], [0.708, 1.642, 2.93], [10.855, 4.292, 1.623], [8.42, 5.412, 10.822], [0.691, 6.924, 4.058], [8.45, 3.007, 1.349], [8.777, 0.538, 2.525], [8.208, 9.703, 9.585], [4.052, 2.399, 4.353], [5.329, 0.894, 6.235]]}}, "run_times": ["melt and quench on the learned potential PET-MAD-S 1.6 (with VASP's single points, to correct its pressure), 6 runs (100 atoms): 4,801 to 5,242 s each on 4 vCPUs (AMD EPYC).", "r²SCAN+rVV10 relaxation in VASP, 6 runs (100 atoms): 450 to 1,632 s each on 16 vCPUs (AMD EPYC).", "r²SCAN response to a field in VASP, 4 runs (100 atoms): 1,415 to 2,348 s each on 16 vCPUs (AMD EPYC).", "r²SCAN+rVV10 force constants in VASP, 4 runs (100 atoms): 585 to 929 s each on 16 vCPUs (AMD EPYC, Intel Xeon).", "r²SCAN+rVV10 elastic constants in VASP, 6 runs (100 atoms): 993 to 2,954 s each on 16 vCPUs (AMD EPYC, Intel Xeon).", "HSE06 levels in VASP, 4 runs (100 atoms): 166 to 208 s each on 16 vCPUs (AMD EPYC).", "r²SCAN optical spectrum in VASP, 4 runs (100 atoms): 697 to 1,065 s each on 16 vCPUs (AMD EPYC).", "a step, with no result: 4,207 s on 16 vCPUs (AMD EPYC)."]}